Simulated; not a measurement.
{"formula": "GaTaO4", "space_group": "Cmmm", "property": "surface energy and band edges", "of": {"face": "(0 1 0)", "termination": "O, with GaTaO2 at 1.29 Å beneath it as cut"}, "method": {"name": "r²SCAN on a slab, with HSE06 for the band edges that are marked so", "program": "dft", "known_error": "In our tests on ten faces, ionisation energies were on average 0.4 eV off in HSE06 and 0.8 in r²SCAN, and up to 1.1 and 1.7 too low (MgO), and seven faces' affinities 0.3 and 0.4 eV off on average, and up to 0.9 and 1.2; the surface energy is untested."}, "notes": ["The cut breaks 10.2 Ga–O (2.04 Å) bonds per nm², for the two new faces together.", "The slab is bare and stoichiometric. A learned potential (PET-OMat) chose its cut and starting positions, from which r²SCAN relaxed it, with its middle held. A reconstruction may have been missed.", "The values leave out spin–orbit coupling.", "The remaining notes are on the crystal's structure and ground state.", "The gap in r²SCAN is typically 20 to 30% too narrow, by our tests."], "caution": "The crystal's structure or ground state is in some doubt; see the notes after the results.", "structure": {"cell": {"a": 6.472, "b": 6.667, "c": 3.025}, "sites": [["Ga", "2a", 0, 0, 0], ["Ta", "2c", 0.5, 0, 0.5], ["O", "4h", 0.1956, 0, 0.5], ["O", "4i", 0, 0.3061, 0]], "relaxed_in": "r²SCAN", "starting_structure": "a calculated one from the Alexandria database", "slab": {"atoms": 42, "thickness_A": 23.3, "surface_cell": {"a": 3.03, "b": 6.47, "gamma": 90.0}}}, "values": {"surface_energy_J_per_m2": 0.44, "ionisation_energy_eV": 7.5, "electron_affinity_eV": 4.96, "ionisation_energy_hse06_eV": 8.29, "electron_affinity_hse06_eV": 4.66, "gap_at_face_eV": 2.54, "tensile_surface_stress_averaged_over_directions_N_per_m": 1.6, "outer_atoms_move_out_from_slab_middle_A": {"O": 0.01}}, "ground_state": {"method": "r²SCAN", "program": "dft", "energy_above_hull_meV_per_atom": 30, "magnetic_order": "none"}, "notes_on_the_results": {"notes": ["The remaining notes are on the crystal's structure and ground state.", "The crystal lies 30 meV per atom above another structure of this formula, one built by analogy with a form of InTaO₄, in space group P2/c."]}, "run_times": {"this_property": ["The learned potential PET-OMat, first guess at the structure, which DFT may not use (6 atoms): 11 s on 4 vCPUs (AMD EPYC).", "The learned potential PET-OMat, screening and relaxations of candidate slabs (at most 128 atoms, 13 faces): 4.7 min on 16 vCPUs (AMD EPYC).", "r²SCAN relaxation in a fixed cell, 2 runs (18 k-points, cell with vacuum, 6 steps): 11 s (30 atoms) and 14 s (42 atoms) on 16 vCPUs (AMD EPYC).", "r²SCAN single point, 3 runs: from 5 s (6 atoms, 224 k-points) to 20 s (30 atoms, 28 k-points, cell with vacuum) on 4 vCPUs (AMD EPYC), summing to 35 s.", "r²SCAN single point (42 atoms, 28 k-points, cell with vacuum): 13 s on 16 vCPUs (AMD EPYC).", "r²SCAN single point with band energies (42 atoms, 28 k-points, bands at 28 k-points, cell with vacuum): 22 s on 16 vCPUs (AMD EPYC).", "r²SCAN single point with band energies, 2 runs (6 atoms, bands at 1 k-point): 5 s (147 k-points) and 6 s (128 k-points) on 4 vCPUs (AMD EPYC).", "HSE06 single point (6 atoms, 128 k-points): 8 s on 16 vCPUs (AMD EPYC).", "HSE06 single point (30 atoms, 8 k-points, cell with vacuum): 23 s on 16 vCPUs (AMD EPYC).", "Together these used 1.7 vCPU-hours."]}}